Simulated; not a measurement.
{"formula": "C14H12CuN4O4", "space_group": "C2/c", "property": "electric field gradients and quadrupole couplings", "method": {"name": "r²SCAN+rVV10", "program": "dft", "known_error": "In our tests on 74 crystals, none a known magnet or with a U, 83 quadrupole couplings lay typically 10% from the measured ones, but small ones can be far off, and in four salts with nearly degenerate d orbitals Fe's Mössbauer splittings were mostly 1.6 to 3 times too large."}, "notes": ["The gradients are for atoms at rest. Vzz is the tensor's principal value of largest size. A coupling is the size of eQVzz/h, for the isotope's tabulated quadrupole moment Q (Stone, IAEA, INDC(NDS)-0833, 2021). A site's number counts its element's sites in the structure's order.", "The gradients are those of the magnetic state, whose order, uneven filling of the orbitals or slight distortion can give a site a gradient or an asymmetry that the structure's symmetry forbids. Where it makes a site's atoms differ, the largest is given. An NQR line leaves out the hyperfine field of that order, which would split it.", "Our tests had no ²H, and no ¹⁴N in a molecule. Where water or a CH₃, NH₃ or NH₄ group turns, a measured coupling is an average, and can be far smaller.", "The remaining notes are on the crystal's structure and ground state.", "r²SCAN binds monovalent Cu in oxides too weakly against divalent Cu and the metal, by about 0.1 eV for each Cu atom in our test against measurement. So it makes Cu₂O unstable against CuO and Cu, though the real one is stable.", "Without a U, the gap in r²SCAN+rVV10 of a compound with moments on an open d shell can be several times too narrow.", "r²SCAN+rVV10 can choose the wrong magnetic order, or give one to a crystal that really has none."], "caution": "Some of these results are doubtful; see the notes after them.", "values": {"sites": {"Cu": {"Vzz_1e21_V_per_m2": 4.51, "asymmetry": 0.81, "Vzz_axis": "towards a neighbouring O", "isotope": "63Cu", "quadrupole_coupling_size_MHz": 24.0, "highest_NQR_line_MHz": 13.2}, "C1": {"Vzz_1e21_V_per_m2": -2.22, "asymmetry": 0.07}, "C2": {"Vzz_1e21_V_per_m2": 3.53, "asymmetry": 0.38}, "C3": {"Vzz_1e21_V_per_m2": -2.01, "asymmetry": 0.14}, "C4": {"Vzz_1e21_V_per_m2": -2.18, "asymmetry": 0.48}, "C5": {"Vzz_1e21_V_per_m2": 2.72, "asymmetry": 0.41}, "C6": {"Vzz_1e21_V_per_m2": 3.34, "asymmetry": 0.1}, "C7": {"Vzz_1e21_V_per_m2": 3.19, "asymmetry": 0.1}, "O1": {"Vzz_1e21_V_per_m2": -13.5, "asymmetry": 0.41, "isotope": "17O", "quadrupole_coupling_size_MHz": 8.34, "highest_NQR_line_MHz": 2.43}, "O2": {"Vzz_1e21_V_per_m2": 10.2, "asymmetry": 0.7, "isotope": "17O", "quadrupole_coupling_size_MHz": 6.3, "highest_NQR_line_MHz": 1.75}, "N1": {"Vzz_1e21_V_per_m2": -4.15, "asymmetry": 0.66, "isotope": "14N", "quadrupole_coupling_size_MHz": 2.05, "highest_NQR_line_MHz": 1.88}, "N2": {"Vzz_1e21_V_per_m2": -3.45, "asymmetry": 0.68, "isotope": "14N", "quadrupole_coupling_size_MHz": 1.71, "highest_NQR_line_MHz": 1.57}, "H1": {"Vzz_1e21_V_per_m2": 2.83, "asymmetry": 0.07, "isotope": "2H", "quadrupole_coupling_size_MHz": 0.196, "highest_NQR_line_MHz": 0.15}, "H2": {"Vzz_1e21_V_per_m2": 2.79, "asymmetry": 0.15, "isotope": "2H", "quadrupole_coupling_size_MHz": 0.193, "highest_NQR_line_MHz": 0.152}, "H3": {"Vzz_1e21_V_per_m2": 2.99, "asymmetry": 0.07, "isotope": "2H", "quadrupole_coupling_size_MHz": 0.207, "highest_NQR_line_MHz": 0.159}, "H4": {"Vzz_1e21_V_per_m2": 2.83, "asymmetry": 0.05, "isotope": "2H", "quadrupole_coupling_size_MHz": 0.196, "highest_NQR_line_MHz": 0.149}, "H5": {"Vzz_1e21_V_per_m2": 3.0, "asymmetry": 0.1, "isotope": "2H", "quadrupole_coupling_size_MHz": 0.208, "highest_NQR_line_MHz": 0.161}, "H6": {"Vzz_1e21_V_per_m2": 2.97, "asymmetry": 0.04, "isotope": "2H", "quadrupole_coupling_size_MHz": 0.206, "highest_NQR_line_MHz": 0.156}}}, "structure": {"cell": {"a": 21.352, "b": 5.137, "c": 13.875, "beta": 116.45}, "sites": [["Cu", "4a", 0, 0, 0], ["C", "8f", 0.0327, 0.4508, 0.1465], ["C", "8f", 0.1121, 0.0627, 0.4565], ["C", "8f", 0.1272, 0.2339, 0.1786], ["C", "8f", 0.146, 0.4358, 0.2498], ["C", "8f", 0.1835, 0.1601, 0.4792], ["C", "8f", 0.2098, 0.3867, 0.5393], ["C", "8f", 0.2241, 0.0252, 0.4402], ["O", "8f", 0.0832, 0.1111, 0.8883], ["O", "8f", 0.0854, 0.1674, 0.5133], ["N", "8f", 0.0563, 0.2456, 0.1141], ["N", "8f", 0.0858, 0.4299, 0.7284], ["H", "8f", 0.0206, 0.5182, 0.3878], ["H", "8f", 0.0822, 0.2782, 0.774], ["H", "8f", 0.1587, 0.0803, 0.1702], ["H", "8f", 0.1779, 0.4913, 0.5689], ["H", "8f", 0.1958, 0.4888, 0.3142], ["H", "8f", 0.2028, 0.1494, 0.8935]], "relaxed_in": "r²SCAN+rVV10", "starting_structure": "a measured one from the Crystallography Open Database"}, "ground_state": {"method": "r²SCAN+rVV10", "program": "dft", "energy_above_hull_meV_per_atom": 207, "magnetic_order": "ferromagnetic", "kind_of_order_is_decided_in_this_method": false}, "notes_on_the_results": {"notes": ["By Löwdin's projections, Cu's d orbitals hold 9.31 electrons, and dxy + dx²−y² − (dxz + dyz)/2 − dz² is +0.29, with z along the axis of Vzz. These counts move charge from anions to cations, so they compare only between sites with like neighbours, and to about 0.03 electron. A positive imbalance makes Vzz more positive, but uneven p orbitals, which aren't counted, often outweigh it.", "Where the asymmetry is near 1, Vzz's sign and axis say little.", "The remaining notes are on the crystal's structure and ground state.", "The magnetic order is undecided, since the lowest states are too close to rank with confidence."]}, "run_times": {"this_property": ["r²SCAN+rVV10 single point with electric field gradients (70 atoms, 60 k-points, spin-polarised): 83 s on 16 vCPUs (AMD EPYC).", "r²SCAN+rVV10 single point (70 atoms, 60 k-points, spin-polarised): 99 s on 16 vCPUs (AMD EPYC).", "Together these used 49 vCPU-minutes."]}}